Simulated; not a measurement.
{"formula": "CeBr3Cl", "space_group": "C2/m", "property": "lattice thermal conductivity", "of": {"temperature_K": 300}, "method": {"name": "the phonons' Boltzmann equation by relaxation times, with three-phonon and isotope scattering, and wave-like tunnelling between branches, on forces from r²SCAN+rVV10", "program": "The DFT code and phono3py 4.13, with our own scripts for the force constants", "known_error": "In our tests near 300 K, some in PBEsol, crystals that were too anharmonic for this method or had imaginary modes came out at 0.3 to 4 times the measured value."}, "notes": ["Br and Cl are ordered here on sites with like surroundings, over which a real sample may mix them at random. The conductivity is the ordered model's. Scattering by disorder is left out, so the disordered alloy's may be several times lower, above all where it mixes unlike masses.", "An element's sites are numbered in the order in which the structure lists them.", "Wavevectors q are in the reciprocal axes of the conventional cell."], "caution": "Some of these results are doubtful; see the notes after them.", "structure": {"cell": {"a": 10.827, "b": 8.85, "c": 6.864, "beta": 97.58}, "sites": [["Ce", "4i", 0.1928, 0, 0.4427], ["Br", "4i", 0.3304, 0, 0.1497], ["Br", "8j", 0.1312, 0.3071, 0.3213], ["Cl", "4i", 0.0569, 0, 0.7448]], "relaxed_in": "r²SCAN+rVV10", "starting_structure": "a calculated one, made by putting other elements into a structure from the Materials Project or the Crystallography Open Database and relaxing it with the learned potential PET-OMat"}, "values": {"conductivity_W_per_m_K": null}, "ground_state": {"method": "r²SCAN+rVV10", "program": "dft", "energy_above_hull_meV_per_atom": 39, "magnetic_order": "none"}, "notes_on_the_results": {"notes": ["The conductivity isn't settled, since the fitted force constants give imaginary phonons, among them one of 10i cm⁻¹ at q = (0, 0, 1/6) (in the Brillouin zone of C2/m), with 78% of its kinetic energy on Br (48% on Br2 and 29% on Br1) and 18% on Ce, which may be the fit's error or a real instability.", "With the imaginary modes simply left out, phono3py gives 0.48 W/(m K) at 300 K, as a mean over directions, with principal values from 0.21 to 0.86. That is by relaxation times and tunnelling, and without four-phonon scattering. It may be far off, and counts as no value. In our test in DFT, five real crystals with modes of up to 110i cm⁻¹ came out at 0.3 to 1.9 times their measured conductivities.", "Its harmonic spectrum, by frozen waves, leaves it unsettled whether any mode is imaginary. The lowest came out at 7i cm⁻¹ at q = (0, 0, 1/4).", "The remaining notes are on the crystal's structure and ground state.", "At its size, the gap in r²SCAN+rVV10 is typically 20 to 40% too narrow, by our tests, and can be under half the real one."]}, "run_times": {"this_property": ["Drawing of randomly displaced supercells: 2 s on 4 vCPUs (AMD EPYC).", "r²SCAN+rVV10 single point, 134 runs: from 6 s (40 atoms, 4 k-points) to 55 s (50 atoms, 12 k-points) on 16 vCPUs, summing to 39 min.", "r²SCAN+rVV10 single point, 12 runs (30 atoms, 6 k-points): 34 to 41 s each on 4 vCPUs (AMD EPYC), summing to 7.3 min.", "r²SCAN DFPT permittivity and Born charges with their ground state (10 atoms, 75 k-points, 144-point k-mesh for the field's response in a reduced basis, 600-point k-mesh for the sum of the electric susceptibility): 1.7 min on 16 vCPUs (AMD EPYC).", "phono3py, harmonic phonons, after a fit of force constants to given forces (10 atoms, 882 q-points): 52 s on 16 vCPUs (AMD EPYC).", "phono3py, phonon Boltzmann transport by relaxation times with three-phonon scattering, after a fit of force constants to given forces (10 atoms, 882 q-points): 3.0 min on 16 vCPUs (AMD EPYC).", "Together these used 12 vCPU-hours."]}}